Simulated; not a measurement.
{"formula": "Li3TbBi2S6", "space_group": "C2/m", "property": "effective masses", "method": {"name": "r²SCAN without spin–orbit coupling or phonons, as the bare bands' conductivity masses, averaged over each edge's carriers at 300 K", "program": "Our DFT code and BoltzTraP2 26.3.1", "known_error": "Without spin–orbit coupling, masses in compounds of Tl, Pb, Bi, Po or At can be far off, and in our tests on two lead chalcogenides were about four times the measured ones or more."}, "notes": ["A carrier's mass is the harmonic mean over directions.", "The distance to the next band is the least at one k-point, among the states within 0.1 eV of the edge.", "Spin–orbit coupling on its heavy atoms can change the masses markedly.", "Real 4f levels, which are left out, can lie within the gap, and then take the place of a band edge.", "Coordinates of k are in the reciprocal axes of the conventional cell.", "The remaining notes are on the crystal's structure and ground state.", "Tb is calculated as trivalent, with its 4f electrons held in the core, so their moment and levels are left out. Its PAW file is pslibrary's, regenerated with an added f projector that was set by agreement with VASP.", "Without spin–orbit coupling, the gap in r²SCAN of a compound of Pb, Bi or Po can be far wider than the real one, as it is in PbTe and Bi₂Te₃.", "With spin–orbit coupling a gap in r²SCAN is usually too narrow, so it needn't be nearer the real one than the gap without.", "The ground state's values with spin–orbit coupling are our DFT code's without it, plus the changes that VASP finds in r²SCAN, since our DFT code can't add it with our PAW files that hold 4f electrons in the core."], "caution": "The crystal's structure or ground state is in some doubt; see the notes after the results.", "values": {"electron_mass_mₑ": 0.53, "electron_masses_by_direction_mₑ": {"at 3° from a": 0.35, "along b": 0.39, "at 3° from the normal to the ab plane": 4.7}, "electron_density_of_states_mass_mₑ": 1.0, "effective_density_of_conduction_states_at_300_K_per_cm3": 2.7e+19, "conduction_bottom_at": "near k = (0, 0, 0.1)", "distance_to_the_next_conduction_band_eV": 0.62, "hole_mass_mₑ": 0.49, "hole_masses_by_direction_mₑ": {"at 10° from a": 0.24, "at 10° from the normal to the ab plane": 0.91, "along b": 1.2}, "hole_density_of_states_mass_mₑ": 0.67, "effective_density_of_valence_states_at_300_K_per_cm3": 1.4e+19, "valence_top_at": "zone-boundary point k = (0, 1, 0)", "distance_to_the_next_valence_band_eV": 0.71}, "structure": {"cell": {"a": 6.857, "b": 11.887, "c": 6.66, "beta": 110.02}, "sites": [["Li", "2a", 0, 0, 0], ["Li", "4g", 0, 0.3238, 0], ["Tb", "2d", 0, 0.5, 0.5], ["Bi", "4h", 0, 0.1656, 0.5], ["S", "4i", 0.2572, 0, 0.7562], ["S", "8j", 0.2495, 0.3365, 0.7576]], "relaxed_in": "r²SCAN", "starting_structure": "a calculated one from the Alexandria database"}, "ground_state": {"method": "r²SCAN", "program": "our DFT code", "energy_above_hull_meV_per_atom": 1, "magnetic_order_without_4f_moments": "none"}, "notes_on_the_results": {"notes": ["The remaining notes are on the crystal's structure and ground state.", "The ground state's band edges weren't searched for again with spin–orbit coupling, so its gap with that may be too wide."]}, "run_times": {"this_property": ["Our DFT code, r²SCAN single point with band energies, 5 runs (12 atoms, 36 k-points): from 7 s (bands at 260 k-points) to 17 s (bands at 320 k-points) on 16 vCPUs, summing to 57 s.", "Our DFT code, r²SCAN single point with band energies (12 atoms, 36 k-points, bands at 1 k-point): 9 s on 4 vCPUs (Intel Xeon).", "BoltzTraP2, band interpolation and Boltzmann transport (12 atoms, 4 bands, 593 irreducible k-points): 9 s on 4 vCPUs (AMD EPYC).", "Together these used 16 vCPU-minutes."]}}